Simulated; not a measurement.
{"formula": "Cu2AuInS4", "space_group": "I-42m", "property": "Bader charges", "method": {"name": "r²SCAN, with Bader's analysis of the density", "program": "our DFT code", "known_error": "In our tests on over 100 crystals, our DFT code's and VASP's mean charges of an element differed by 0.01 e in the median, and by about 0.3 e at most, in perchlorates, where our DFT code's match a calculation with all the electrons."}, "notes": ["A Bader charge is not an oxidation state: in a salt it's usually smaller, and in an alloy it also counts how the atoms share the space.", "Our own script averages the atoms' charges, and gives any maximum of the density on a bond between two like atoms of a non-metal or metalloid to those atoms.", "Electrons between the atoms, as in an electride, count as an atom's unless the density has a maximum there.", "The values leave out spin–orbit coupling."], "values": {"mean_charges_e": {"Cu": 0.63, "Au": 0.25, "In": 1.3, "S": -0.7}, "mean_basin_volumes_Å3": {"Cu": 13.3, "Au": 23.5, "In": 18.6, "S": 23.6}}, "structure": {"cell": {"a": 5.425, "c": 11.074}, "sites": [["Cu", "4d", 0, 0.5, 0.25], ["Au", "2a", 0, 0, 0], ["In", "2b", 0, 0, 0.5], ["S", "8i", 0.2464, 0.2464, 0.1402]], "relaxed_in": "r²SCAN", "starting_structure": "a calculated one from the Alexandria database"}, "ground_state": {"method": "r²SCAN", "program": "our DFT code", "energy_above_hull_meV_per_atom": 94, "magnetic_order": "none"}, "run_times": {"this_property": ["Our DFT code, r²SCAN single point with Bader charges (8 atoms, 600 k-points): 26 s on 4 vCPUs (AMD EPYC)."]}}